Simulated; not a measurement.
{"formula": "C7H5ClN2O3", "space_group": "P2_1/c", "property": "orbital make-up of the electronic states", "method": {"name": "r²SCAN+rVV10, with Löwdin's projections of the states", "program": "our DFT code", "known_error": "In our tests on 61 crystals, our DFT code and VASP agreed within 0.05 eV on a centre and 1 point on a share nine times in ten, but another choice of orbitals often changes a share by 10 to 60% of itself, and typically moves a centre by 0.1 eV, or by 0.3 for an early metal's d and 0.7 for a metal's p."}, "notes": ["Our DFT code projects the states on free atoms' orbitals, made orthogonal by Löwdin's method, and our own script averages over energy, so counts and shares are approximate.", "A shell's centre is the mean energy of the middle 80% of its filled states, over all its element's atoms, and its marks are the means around their 10% and 90% points. Its count includes its share of the bonds, so a formally empty shell has one too.", "What a shell has below the lowest energy that is counted, as in the 2s bands of N, O and F, is left out, so its count can be short.", "Energies are from the valence-band top, and states are counted down to −12 eV. A shell may have gaps between its marks, so its centre is a mean and needn't be a level. Weight in a distant band can pull a mark far out, and the centre too.", "The shares of the highest filled and the lowest empty state are means over any states that are degenerate with them. Those within 0.3 eV can differ, since a flatter band nearby can outweigh that state.", "The rest of the states lies in shells that aren't named, such as most elements' outer s, or in no orbital, as between the atoms.", "The remaining notes are on the crystal's structure and ground state.", "In a crystal of molecules, the gap in r²SCAN+rVV10 was typically 35 to 45% narrower than by G₀W₀ in our tests."], "structure": {"cell": {"a": 8.879, "b": 7.16, "c": 13.571, "beta": 118.94}, "sites": [["C", "4e", 0.0229, 0.2142, 0.4801], ["C", "4e", 0.0582, 0.6303, 0.3939], ["C", "4e", 0.103, 0.7086, 0.4992], ["C", "4e", 0.1141, 0.1322, 0.189], ["C", "4e", 0.1944, 0.2155, 0.5623], ["C", "4e", 0.2389, 0.2076, 0.1676], ["C", "4e", 0.3216, 0.1269, 0.5344], ["H", "4e", 0.014, 0.6533, 0.1014], ["H", "4e", 0.1486, 0.0773, 0.2717], ["H", "4e", 0.3709, 0.2085, 0.2353], ["H", "4e", 0.4242, 0.5974, 0.9154], ["H", "4e", 0.4693, 0.7422, 0.8291], ["O", "4e", 0.2697, 0.0259, 0.4495], ["O", "4e", 0.3068, 0.6761, 0.1699], ["O", "4e", 0.3903, 0.6197, 0.5893], ["N", "4e", 0.2791, 0.717, 0.5915], ["N", "4e", 0.488, 0.1563, 0.6037], ["Cl", "4e", 0.2015, 0.537, 0.3567]], "relaxed_in": "r²SCAN+rVV10", "starting_structure": "a measured one from the Crystallography Open Database"}, "values": {"filled_shells": {"C 2p": {"electrons_per_atom": 2.6, "centre_eV": -4.6, "lower_mark_eV": -9.1, "upper_mark_eV": -0.7}, "H 1s": {"electrons_per_atom": 0.6, "centre_eV": -5.94, "lower_mark_eV": -9.5, "upper_mark_eV": -3.2}, "O 2p": {"electrons_per_atom": 4.5, "centre_eV": -2.95, "lower_mark_eV": -7.8, "upper_mark_eV": -0.4}, "N 2p": {"electrons_per_atom": 3.0, "centre_eV": -5.79, "lower_mark_eV": -8.7, "upper_mark_eV": -0.4}, "Cl 3p": {"electrons_per_atom": 5.0, "centre_eV": -2.7, "lower_mark_eV": -6.2, "upper_mark_eV": -0.5}}, "shares_within_0.3_eV_of_the_valence_band_top_percent": {"O 2p": 40, "C 2p": 32, "N 2p": 15, "Cl 3p": 10, "the rest": 2}, "shares_within_0.3_eV_of_the_conduction_band_bottom_percent": {"O 2p": 42, "C 2p": 27, "N 2p": 26, "Cl 3p": 2, "the rest": 3}, "shares_of_the_highest_filled_state_percent": {"C 2p": 43, "O 2p": 30, "Cl 3p": 15, "N 2p": 11, "the rest": 2}, "shares_of_the_lowest_empty_state_percent": {"O 2p": 39, "C 2p": 30, "N 2p": 26, "Cl 3p": 1, "the rest": 3}}, "ground_state": {"method": "r²SCAN+rVV10", "program": "our DFT code", "energy_above_hull_meV_per_atom": 408, "magnetic_order": "none"}, "notes_on_the_results": {"notes": ["The remaining notes are on the crystal's structure and ground state.", "Its volume ends 7% smaller than in the measured structure from which it began. The calculation leaves out thermal and zero-point expansion."]}, "run_times": {"this_property": ["Our DFT code, r²SCAN+rVV10 single point with density of states (72 atoms, 36 k-points, 280-point k-mesh for the density of states): 3.7 min on 16 vCPUs (Intel Xeon)."]}}